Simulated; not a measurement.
{"formula": "YInI4", "space_group": "C2/m", "property": "spin–orbit splittings at the band edges", "method": {"name": "r²SCAN with spin–orbit coupling", "program": "dft", "known_error": "In our tests on 11 semiconductors with no atom heavier than tellurium, r²SCAN's split-off energies were typically 5% under the measured ones (in Carrier and Wei, arXiv:cond-mat/0403409), while its gaps are usually too narrow, and its spin splittings have had only one test against measurement (Sakano et al., arXiv:1205.3005)."}, "notes": ["The bands, and so the gap, were made self-consistent with spin–orbit coupling, with no atom moved.", "The crystal has an inversion, which with time reversal keeps every level twofold, so no band's spins are split.", "Coordinates of k are in the reciprocal axes of the conventional cell.", "The remaining notes are on the crystal's structure and ground state.", "The gap of a halide in r²SCAN+rVV10 is typically 25 to 35% too narrow, by our tests."], "structure": {"cell": {"a": 13.923, "b": 4.41, "c": 8.517, "beta": 103.29}, "sites": [["Y", "2a", 0, 0, 0], ["In", "2d", 0, 0.5, 0.5], ["I", "4i", 0.1336, 0, 0.3287], ["I", "4i", 0.3743, 0, 0.1029]], "relaxed_in": "r²SCAN+rVV10", "starting_structure": "a calculated one from the Alexandria database"}, "values": {"r²SCAN_gap_without_the_coupling_eV": 1.42, "r²SCAN_gap_with_the_coupling_eV": 1.35, "valence_top_at": "zone-boundary point k = (0, 0, 0.5)", "conduction_bottom_at": "near k = (1, 0, −0.46)", "valence_spin_splitting_meV": 0, "valence_spin_splitting_coefficient_α_eV_Å": 0, "conduction_spin_splitting_meV": 0, "conduction_spin_splitting_coefficient_α_eV_Å": 0}, "ground_state": {"method": "r²SCAN+rVV10", "program": "dft", "energy_above_hull_meV_per_atom": 45, "magnetic_order": "none"}, "notes_on_the_results": {"notes": ["Without the coupling, neither edge is a threefold level that lies clear of the other bands, so no split-off energy is given."]}, "run_times": {"this_property": ["r²SCAN single point, 2 runs (6 atoms): 7 s (36 k-points) and 18 s (200 k-points) on 4 vCPUs (Intel Xeon).", "r²SCAN single point with band energies, 2 runs (6 atoms, 36 k-points): 23 s (bands at 99 k-points) and 24 s (bands at 42 k-points) on 4 vCPUs (Intel Xeon).", "r²SCAN+SOC single point with band energies (6 atoms, 36 k-points, with a search for the band edges over many further k-points): 9 s on 16 vCPUs (Intel Xeon).", "Together these used 7.2 vCPU-minutes."]}}